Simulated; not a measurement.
{"formula": "Ti2TeS2", "space_group": "P2_1/m", "property": "Bader charges", "method": {"name": "r²SCAN, with Bader's analysis of the density", "program": "our DFT code", "known_error": "In our tests on over 100 crystals, our DFT code's and VASP's mean charges of an element differed by 0.01 e in the median, and by about 0.3 e at most, in perchlorates, where our DFT code's match a calculation with all the electrons."}, "notes": ["Sites are numbered by element in the order of the structure's list, and are given only where an element's atoms differ by 0.05 e or more.", "A Bader charge is not an oxidation state: in a salt it's usually smaller, and in an alloy it also counts how the atoms share the space.", "Our own script averages the atoms' charges, and gives any maximum of the density on a bond between two like atoms of a non-metal or metalloid to those atoms.", "Electrons between the atoms, as in an electride, count as an atom's unless the density has a maximum there.", "The values leave out spin–orbit coupling.", "The remaining notes are on the crystal's structure and ground state.", "Without a U, r²SCAN can turn an insulating sulfide or selenide with moments into a metal, as r²SCAN did GaV₄S₈ in our tests, though most such metals had no gap in HSE06 either.", "r²SCAN can give a metal moments that are too large, or that the real one lacks, and can choose the wrong order."], "caution": "The crystal's structure or ground state is in some doubt; see the notes after the results.", "values": {"mean_charges_e": {"Ti": 1.6, "Te": -0.93, "S": -1.13}, "charges_of_unlike_sites_e": {"Ti1": 1.65, "Ti2": 1.54, "S1": -1.22, "S2": -1.04}, "mean_basin_volumes_Å3": {"Ti": 10.2, "Te": 33.8, "S": 27.1}}, "structure": {"cell": {"a": 6.581, "b": 3.672, "c": 9.475, "beta": 108.64}, "sites": [["Ti", "2e", 0.1302, 0.25, 0.1382], ["Ti", "2e", 0.3159, 0.25, 0.5093], ["Te", "2e", -0.0044, 0.25, 0.6681], ["S", "2e", 0.5015, 0.25, 0.3303], ["S", "2e", 0.7624, 0.25, 0.9806]], "relaxed_in": "r²SCAN", "starting_structure": "a calculated one from the Open Quantum Materials Database"}, "ground_state": {"method": "r²SCAN", "program": "our DFT code", "energy_above_hull_meV_per_atom": 53, "magnetic_order": "ferrimagnetic", "kind_of_order_is_decided_in_this_method": false}, "notes_on_the_results": {"notes": ["The remaining notes are on the crystal's structure and ground state.", "The magnetic order is undecided, since the lowest states are too close to rank with confidence."]}, "run_times": {"this_property": ["Our DFT code, r²SCAN single point with Bader charges (10 atoms, 400 k-points, spin-polarised): 46 s on 16 vCPUs (AMD EPYC)."]}}